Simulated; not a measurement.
{"formula": "TbSb3S6", "space_group": "P2_1/m", "property": "band gap", "method": {"name": "HSE06, without phonons or spin–orbit coupling, but for the values that name the coupling", "program": "our DFT code", "known_error": "In our tests on six semiconductors with 4f electrons in the core, HSE06's gap was narrower than the measured one, mostly an edge of absorption, by 0.35 eV on average and by up to 0.6."}, "notes": ["HSE06's band edges were sought on its k-mesh, at points where the ground state's bands lie at or near their edges, and where its own levels pointed to a narrower gap. So a place that symmetry doesn't fix is usually taken from those bands, and is only rough.", "Real 4f levels can lie within the gap, and absorb light below it.", "Coordinates of k are in the reciprocal axes of the conventional cell.", "The remaining notes are on the crystal's structure and ground state.", "Tb is calculated as trivalent, with its 4f electrons held in the core, so their moment and levels are left out. Its PAW file is pslibrary's, regenerated with an added f projector that was set by agreement with VASP.", "The ground state's values with spin–orbit coupling are our DFT code's without it, plus the changes that VASP finds in r²SCAN, since our DFT code can't add it with our PAW files that hold 4f electrons in the core."], "structure": {"cell": {"a": 11.213, "b": 3.815, "c": 11.554, "beta": 98.73}, "sites": [["Tb", "2e", 0.1845, 0.25, 0.0236], ["Sb", "2e", 0.3363, 0.25, 0.4096], ["Sb", "2e", 0.5787, 0.25, 0.1653], ["Sb", "2e", 0.9798, 0.25, 0.7051], ["S", "2e", 0.1179, 0.25, 0.4409], ["S", "2e", 0.2722, 0.25, 0.7926], ["S", "2e", 0.6257, 0.25, 0.4468], ["S", "2e", 0.6233, 0.25, 0.964], ["S", "2e", 0.7928, 0.25, 0.7909], ["S", "2e", 0.9575, 0.25, 0.1106]], "relaxed_in": "r²SCAN+rVV10", "starting_structure": "a calculated one from the Open Quantum Materials Database"}, "values": {"band_gap_eV": 1.52, "gap_type": "indirect, but nearly direct", "valence_top_at": "near k = (0.17, 0, 0.21)", "conduction_bottom_at": "near k = (0.19, 0, 0.11)", "least_direct_gap_eV": 1.53, "least_direct_gap_at": "near k = (0.19, 0, 0.11)", "band_gap_with_spin_orbit_eV": 1.49, "least_direct_gap_with_spin_orbit_eV": 1.5}, "ground_state": {"method": "r²SCAN+rVV10", "program": "our DFT code", "energy_above_hull_meV_per_atom": 3, "band_gap_eV": 1.06, "band_gap_with_spin_orbit_eV": 1.04, "magnetic_order_without_4f_moments": "none"}, "notes_on_the_results": {"notes": ["At their nearest, the two edges' k-points lie 0.06 Å⁻¹ apart.", "The gap with spin–orbit coupling is HSE06's, less the 0.03 eV that the coupling takes from the gap in VASP's r²SCAN on this structure. That is only an estimate. The least direct gap with it is estimated in the same way. The coupling can't be added in our DFT code, since our PAW files with 4f electrons in the core are only scalar-relativistic."]}, "run_times": {"this_property": ["Our DFT code, HSE06 single point with band energies (20 atoms, 36 k-points, bands at 5 k-points): 53 min on 32 vCPUs (Intel Xeon)."]}}